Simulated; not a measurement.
{"formula": "Ni12AlSb3", "space_group": "P4/mmm", "property": "relaxed structure and formation energy", "method": {"name": "r²SCAN", "program": "dft", "known_error": "On alloys and other crystals with few anions or none in our tests, it missed measured formation enthalpies by 0.05 eV per atom and volumes by 1.5% on average. Its competing phases and elements may have used any of our builds. Put on one zero, their energies agreed within 0.13 meV per atom in nine of ten, but about one magnetic run in fifty ended in another state."}, "notes": ["A learned potential took the relaxation's first steps, and DFT finished it. No distortion of lower symmetry was looked for, except any that an order of spins or orbitals brings, so the crystal may be unstable against one.", "The values with spin–orbit coupling rest on a further run, with no atom moved. All the others leave it out.", "The hull is built from a list of measured and predicted phases of these elements, in the same method. Most of those were relaxed by a learned potential and then loosely by DFT, which in a few left the potential's cell as it was.", "In our tests the cohesive energies of 22 transition metals missed by 0.4 eV per atom on average, and a compound carries its elements' errors in proportion.", "The states at the Fermi level are averaged over about 0.1 eV.", "A label such as Ni1 counts that element's sites, in the structure's order.", "The formation energy is relative to ferromagnetic fcc Ni, fcc Al and rhombohedral Sb.", "Our list of phases has no other structure of this formula, so none was compared."], "structure": {"cell": {"a": 3.661, "c": 14.506}, "sites": [["Ni", "1a", 0, 0, 0], ["Ni", "1b", 0, 0, 0.5], ["Ni", "2g", 0, 0, 0.2471], ["Ni", "4i", 0, 0.5, 0.117], ["Ni", "4i", 0, 0.5, 0.3724], ["Al", "1c", 0.5, 0.5, 0], ["Sb", "1d", 0.5, 0.5, 0.5], ["Sb", "2h", 0.5, 0.5, 0.242]], "relaxed_in": "r²SCAN", "before_relaxation": {"source": "a calculated one from the Alexandria database", "space_group": "P4/mmm", "cell": {"a": 3.702, "c": 14.667}, "sites": [["Ni", "1a", 0, 0, 0], ["Ni", "1b", 0, 0, 0.5], ["Ni", "2g", 0, 0, 0.2474], ["Ni", "4i", 0, 0.5, 0.1169], ["Ni", "4i", 0, 0.5, 0.3725], ["Al", "1c", 0.5, 0.5, 0], ["Sb", "1d", 0.5, 0.5, 0.5], ["Sb", "2h", 0.5, 0.5, 0.2418]]}}, "values": {"formation_energy_eV_per_atom": -0.178, "energy_above_hull_meV_per_atom": 24, "cohesive_energy_eV_per_atom": 4.37, "band_gap_eV": 0.0, "states_at_fermi_level_per_eV_per_atom": 0.54, "unenhanced_sommerfeld_coefficient_mJ_per_K2_per_mol_of_atoms": 1.27, "density_g_per_cm3": 9.37, "volume_Å3_per_atom": 12.15, "magnetic_order": "none", "formation_energy_with_spin_orbit_eV_per_atom": -0.175, "band_gap_with_spin_orbit_eV": 0.0, "states_at_fermi_level_with_spin_orbit_per_eV_per_atom": 0.54, "dimensions_of_bonding": 3, "is_polar": false, "nearest_neighbours_Å": {"Ni–Al": 2.5, "Ni–Ni": 2.5, "Ni–Sb": 2.58}, "neighbours": {"Ni1": "8 Ni at 2.50 Å and 4 Al at 2.59 Å [cuboctahedron]", "Ni2 and Ni3": "4 Sb at 2.59 Å and 8 Ni at 2.58 to 2.63 Å [cuboctahedron]", "Ni4": "8 Ni (2 at 2.50, 4 at 2.59 and 2 at 2.63 Å), 2 Al at 2.50 Å and 2 Sb at 2.58 Å [cuboctahedron]", "Ni5": "8 Ni (2 at 2.58, 4 at 2.59 and 2 at 2.60 Å) and 4 Sb (2 at 2.60 and 2 at 2.63 Å) [cuboctahedron]", "Al": "12 Ni (8 at 2.50 and 4 at 2.59 Å) [cuboctahedron]", "Sb1 and Sb2": "12 Ni at 2.58 to 2.63 Å [cuboctahedron]"}, "shortest_distances_of_other_pairs_Å": {"Al–Sb": 3.51, "Al–Al": 3.66, "Sb–Sb": 3.66}, "lowest_mixture_of_other_formulas": [{"formula": "NiSb", "space_group": "P6_3/mmc", "share_of_atoms": 0.375, "formation_energy_eV_per_atom": -0.255, "structure_is_from": "the Materials Project"}, {"formula": "Ni", "share_of_atoms": 0.375}, {"formula": "Ni3Al", "space_group": "Pm-3m", "share_of_atoms": 0.25, "formation_energy_eV_per_atom": -0.424, "structure_is_from": "the Materials Project"}], "energy_above_that_mixture_meV_per_atom": 24}, "notes_on_the_results": {"notes": ["The relaxed crystal is itself among the listed phases, one from Alexandria.", "No lower state came from starting with parallel or opposed spins."]}, "run_times": {"relaxation_and_ground_state": ["The learned potential PET-OMat, first guess at the structure, which DFT may not use (16 atoms): 10 s on 4 vCPUs (AMD EPYC).", "r²SCAN single point, 7 runs (16 atoms): from 16 s (200 k-points, light settings) to 32 s (256 k-points, light settings) on 4 vCPUs, summing to 3.0 min.", "r²SCAN single point, 5 runs: from 18 s (16 atoms, 1,176 k-points) to 53 s (32 atoms, 128 k-points, spin-polarised, light settings) on 16 vCPUs (AMD EPYC), summing to 2.5 min.", "r²SCAN relaxation (16 atoms, 196 k-points, 5 steps): 15 s on 16 vCPUs (AMD EPYC).", "r²SCAN single point with band energies (16 atoms, 256 k-points, bands at 130 k-points): 18 s on 16 vCPUs (AMD EPYC).", "r²SCAN single point with density of states (16 atoms, 98 k-points, 784-point k-mesh for the density of states): 13 s on 16 vCPUs (AMD EPYC).", "r²SCAN+SOC single point with density of states (16 atoms, 98 k-points, 784-point k-mesh for the density of states): 2.0 min on 16 vCPUs (AMD EPYC).", "Together these used 97 vCPU-minutes."]}}